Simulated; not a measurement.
{"formula": "Y3Pt3Zn", "space_group": "Cmcm", "property": "orbital make-up of the electronic states", "method": {"name": "r²SCAN, with Löwdin's projections of the states", "program": "our DFT code", "known_error": "In our tests on 61 crystals, our DFT code and VASP agreed within 0.05 eV on a centre and 1 point on a share nine times in ten, but another choice of orbitals often changes a share by 10 to 60% of itself, and typically moves a centre by 0.1 eV, or by 0.3 for an early metal's d and 0.7 for a metal's p."}, "notes": ["Our DFT code projects the states on free atoms' orbitals, made orthogonal by Löwdin's method, and our own script averages over energy, so counts and shares are approximate.", "A shell's centre is the mean energy of the middle 80% of its filled states, over all its element's atoms, and its marks are the means around their 10% and 90% points. Its count includes its share of the bonds, so a formally empty shell has one too.", "In our tests against measurement (in arXiv:1505.05245 and arXiv:2007.11150), r²SCAN put the d states of Zn and Cd 1.6 to 3.2 eV too high.", "Energies are from the Fermi level, and states are counted down to −12 eV, or −17 for Y 4d and Zn 3d. A shell may have gaps between its marks, so its centre is a mean and needn't be a level. Weight in a distant band can pull a mark far out, and the centre too.", "Densities of states are of both spins, and are converged to about 5%, except beside narrow peaks and in dips. Those at the Fermi level are averaged over about 0.1 eV, so beside a steep edge they take in its tail.", "The rest of the states lies in shells that aren't named, such as most elements' outer s, or in no orbital, as between the atoms. Most metals' empty p shells aren't projected on, so their neighbours' counts and shares take in part of that weight.", "The d shell of Y is wide enough to take in part of the neighbours' states, so its weight in the filled states and at the Fermi level can be too high.", "These states are calculated without spin–orbit coupling, which would split Pt 5d."], "values": {"filled_shells": {"Y 4d": {"electrons_per_atom": 2.0, "centre_eV": -2.75, "lower_mark_eV": -5.2, "upper_mark_eV": -0.3}, "Pt 5d": {"electrons_per_atom": 9.1, "centre_eV": -3.66, "lower_mark_eV": -4.8, "upper_mark_eV": -2.4}, "Zn 3d": {"electrons_per_atom": 10.0, "centre_eV": -7.53, "lower_mark_eV": -7.7, "upper_mark_eV": -7.0}}, "states_at_the_fermi_level_per_eV_per_atom": 0.61, "mean_states_per_eV_per_atom_in_ranges_from_the_fermi_level": {"−1.5 to 0 eV": 0.43, "−0.3 to 0 eV": 0.53, "0 to 0.3 eV": 0.61, "0 to 1.5 eV": 0.73}, "shares_at_the_fermi_level_percent": {"Y 4d": 53, "Pt 5d": 12, "the rest": 35}, "states_at_the_fermi_level_per_eV_per_atom_of_its_element": {"Y 4d": 0.74, "Pt 5d": 0.17, "Zn 3d": 0.008}}, "structure": {"cell": {"a": 4.077, "b": 10.37, "c": 14.035}, "sites": [["Y", "4c", 0, 0.0304, 0.25], ["Y", "8f", 0, 0.3023, 0.1064], ["Pt", "4c", 0, 0.7559, 0.25], ["Pt", "8f", 0, 0.4116, 0.5903], ["Zn", "4a", 0, 0, 0]], "relaxed_in": "r²SCAN", "starting_structure": "a calculated one from the Alexandria database"}, "ground_state": {"method": "r²SCAN", "program": "our DFT code", "energy_above_hull_meV_per_atom": 50, "magnetic_order": "none"}, "notes_on_the_results": {"notes": ["Within 1.5 eV of the Fermi level the density of states, per eV and atom and averaged over about 0.1 eV, is highest (0.86) at +0.85 eV. Within 1.5 eV of the Fermi level it is lowest (0.34) at −0.85 eV."]}, "run_times": {"this_property": ["Our DFT code, r²SCAN single point with density of states (14 atoms, 243 k-points, 1,445-point k-mesh for the density of states): 1.8 min on 16 vCPUs (Intel Xeon)."]}}